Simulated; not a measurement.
{"fragment": "MoO2Br2", "formula": "MoO2Br2", "covered_by": "Si*, 24 in the cell, or 17.7 a nm²", "face": "Mo₃Si(110)", "about": "Part of a network of reactions for the thermal atomic layer deposition of Mo3Si on itself. The slab was cut from the crystal at rev-vdW-DF2's lattice (a = 4.891 Å), and is 6.7 Å thick, with its lowest 44% of atoms held and Si outermost. In rev-vdW-DF2 it had the lowest surface energy of 15 endings of 5 low-index faces that aren't polar, each in its smallest cell, at chemical potentials midway between those of the film's equilibria with its two neighbouring solids. In rev-vdW-DF2's tests of this slab with Cl, CO and an adatom, a finer k-mesh than the energies' moved an energy of adsorption by up to 0.008 eV (0.5%), a wider cell (where the site was the same) by 0.005 eV (0.3%), and more held layers by 0.05 eV (3.1%), where the percentages are of those energies' mean size.", "method": "Plane-wave PAW DFT in our DFT code. rev-vdW-DF2 made the structures and vibrations, from starts that learned potentials proposed, and r²SCAN+rVV10, optB88-vdW and RPBE are single points on those structures. optB88-vdW is close kin to rev-vdW-DF2, so their agreement shows little. RPBE has no dispersion, so it binds large fragments too weakly, to the slab and to each other. A star marks what is adsorbed. Energies are electronic, with no zero-point energy unless they say so. PET-MAD ran with D3 dispersion. The slab is Mo48Si24, with its lowest 32 atoms held, in a cell of 1.35 nm² by 25 Å, with a dipole correction. Its k-mesh is 2×2 shifted for structures and 3×3 shifted for energies, which are extrapolated from a Gaussian smearing of 0.2 eV. Each energy had a search for lower electronic states. rev-vdW-DF2's also tested for a magnet, and the other methods have spin only where it found one. In a bond or a structure the slab's atoms are marked (s) and the layer's (l), and z is from the slab's highest atom under the layer alone. Atoms count as bonded within 1.22 times the sum of their covalent radii plus 0.1 Å, and hollows of different stacking aren't told apart. Wavenumbers are with the slab held still, so by the reduced mass the stretch of a bond to one of its atoms is too low, by up to about half where that atom is much the lighter. The layer is held still too, so the stretch of a heavy atom's bond to one of its light atoms can be several times too low. The layer serves as the surface. Its atoms stay near their places in the lowest arrangement found in which all touch the slab, and none of the slab's moves by over about 1.8 Å. Each energy is taken against that layer alone. Whatever the equation names is added to the whole layer. Whether such a layer would form, or last at a process's temperature, isn't tested here.", "the_layer_alone_in_rev-vdW-DF2": {"copies_by_their_bonds": {"Si to 1 Si": 7, "Si to 3 Mo and 2 Si": 5, "Si to 2 Mo and 2 Si": 4, "Si to 1 Mo": 3, "Si to 2 Mo and 1 Si": 2, "Si to 3 Mo and 1 Si": 2, "Si to 3 Mo and 3 Si": 1}, "contacts_of_bonding_length_between_copies": {"Si–Si": 40}}, "known_errors": ["Against 9 binding energies of H, O and small molecules on Ru, Rh and Ir, derived from measurements, the mean absolute error was 0.33 eV (29% of the mean size) in rev-vdW-DF2, 0.49 (43%) in r²SCAN+rVV10, 0.33 (29%) in optB88-vdW and 0.29 (25%) in RPBE. In rev-vdW-DF2, all of them were too strong. RPBE's error is mostly that of NH₃ and two alkanes, which it binds too weakly or not at all. In rev-vdW-DF2, 7 differences between them of over 0.2 eV (0.61 on average) were 25% off, and 100% had the right sign. So rev-vdW-DF2 missed our pass mark (0.2 eV and 25%, with differences under 50% off and 85% right in sign). Trends between faces are barely tested. No measured case had a halogen, a precursor or a large ligand, or was on Mo or a compound.", "In all 26 whole reactions that were checked against tabulated enthalpies (of metal halides, carbonyls and RuO₄), all four methods put the way from the gaseous precursor to the film too far uphill, by a mean 1.6 to 1.9 eV a molecule (47% to 57% of the mean size). Their spread doesn't show this error, and how it's shared among the steps is unknown.", "That check is of clean faces. Among spectators only two values were checked, water's binding among O on Ru and CO's barrier to burning among O on Rh (with 0.44 of a layer, against the measured 0.5), and the mean absolute error was 0.18 eV (20% of the mean size) in rev-vdW-DF2, 0.33 (37%) in r²SCAN+rVV10, 0.18 (21%) in optB88-vdW and 0.27 (30%) in RPBE. These are too few for a pass.", "A lower arrangement may exist. A fragment that is no step's reactant has seldom had such a start.", "Of 161 random states and tops on covered faces, a search twice as long from another seed found one lower by over 0.1 eV for 29 (18%), by 1.12 eV at most, and only a higher one for 25. It found one for 1 of the 2 that had none.", "In 14 random cases with no spin in the narrower cells, VASP's r²SCAN+rVV10 gave the saddles' heights over their two ends within 0.008 eV of this program's on average (1.0% of their mean size), and 0.04 eV at worst."], "search": "The learned potential PET-MAD relaxed 112 starts, and then 96 changes to the lowest. The starts brought the free molecule down onto the layer, and as that could bond its centre to the surface, 72 more were docked. Another learned potential relaxed the lowest again, with more starts. DFT relaxed 4 of the proposed structures.", "reaction": "MoO2Br2(g) → MoO2Br2*", "its_energy_eV": {"covered": {"rev-vdW-DF2": -2.29, "r²SCAN+rVV10": -2.67, "optB88-vdW": -2.31, "RPBE": -0.73, "range": "1.94 eV, 97% of their mean size (0.38 eV without RPBE)", "signs": "agree"}, "clean": {"rev-vdW-DF2": -3.38, "r²SCAN+rVV10": -3.62, "optB88-vdW": -3.34, "RPBE": -1.33}}, "rise_from_the_clean_face_eV": {"rev-vdW-DF2": 1.09, "r²SCAN+rVV10": 0.95, "optB88-vdW": 1.03, "RPBE": 0.6, "range": "0.49 eV, 53% of their mean size (0.14 eV without RPBE)", "signs": "agree"}, "in_rev-vdW-DF2": {"bonded": "Mo to 4 Si; Br to 1 Si; O to 1 Si (×2)", "bonded_on_the_clean_face": "Mo to 3 Mo and 3 Si; Br to 1 Mo (×2); O to 1 Mo and 1 Si (×2)", "bonds_to_the_slab_Å": {"Mo1–Si(l)": [2.41, 2.53, 2.65, 3.12], "Br2–Si(l)": [2.81], "O4–Si(l)": [1.64], "O5–Si(l)": [1.65]}, "own_bonds_Å": {"Mo1–Br2": 2.63, "Mo1–Br3": 2.5, "Mo1–O4": 2.0, "Mo1–O5": 2.0}, "bader_charge_e": -2.3, "bader_charges_e": {"Mo1": 1.27, "Br2": -0.46, "Br3": -0.42, "O4": -1.36, "O5": -1.33}, "work_function_eV": {"the_layer_alone": 4.65, "with_it": 5.08}, "structure_Å": "Mo1 0.00 0.00 3.85; Br2 -1.06 2.41 3.82; Br3 0.88 -1.92 5.17; O4 -1.90 -0.55 4.12; O5 1.65 1.11 4.06; Si(l) -0.24 0.25 1.46; Si(l) -2.91 -0.50 2.82; Si(l) 2.19 0.73 2.55; Si(l) 0.60 -1.84 2.22; Si(l) -2.46 1.51 1.56"}, "doubts": ["Some of these results are doubtful; see the notes after them."], "notes_on_the_results": {"doubts": ["MoO2Br2* moves distant atoms of the slab or the layer by up to 0.76 Å, so its energy may include a change of the face itself.", "In rev-vdW-DF2 1 of 4 starts of MoO2Br2* didn't stay as they were. The lowest of those moved an atom of the surface by 1.8 Å, 0.69 eV below the given state, which may be short-lived.", "On PET-MAD 17 of 112 starts of MoO2Br2* on the clean face broke up, so it may split as it lands. Its state is only the lowest that stayed whole."]}, "run_times": ["a search for a fragment's layers with the learned potential PET-MAD (104 atoms): 2,033 s on 16 vCPUs (AMD EPYC).", "anneals by molecular dynamics, and relaxations with a learned potential, and not DFT (96 atoms): 96 s on one shared H100.", "relaxations with a learned potential, and not DFT, 2 runs (96 to 101 atoms): 3 to 34 s each on one shared H100.", "rev-vdW-DF2 relaxation of a slab in our DFT code, 9 runs (96 to 101 atoms): 106 to 784 s each on 16 vCPUs (AMD EPYC, Intel Xeon).", "rev-vdW-DF2 single point on a slab in our DFT code, with a search for lower electronic states, 5 runs (96 to 101 atoms): 51 to 782 s each on 16 vCPUs (AMD EPYC, Intel Xeon).", "a search for a fragment's poses with the learned potential PET-MAD (101 atoms): 1,720 s on 16 vCPUs (Intel Xeon).", "r²SCAN+rVV10 single point on a slab in our DFT code, with a search for lower electronic states, 2 runs (96 to 101 atoms): 190 to 280 s each on 16 vCPUs (AMD EPYC).", "optB88-vdW single point on a slab in our DFT code, with a search for lower electronic states, 2 runs (96 to 101 atoms): 88 to 93 s each on 16 vCPUs (AMD EPYC, Intel Xeon).", "RPBE single point on a slab in our DFT code, with a search for lower electronic states, 2 runs (96 to 101 atoms): 40 to 63 s each on 16 vCPUs (AMD EPYC, Intel Xeon).", "rev-vdW-DF2 force constants of an adsorbate by finite differences in our DFT code (101 atoms): 1,417 s on 16 vCPUs (Intel Xeon)."]}